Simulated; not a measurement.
{"series": "CCCHCHCC* → CCHCHCC* + C*, on the clean faces of conductors", "what_changes": "the face", "about": "These values are gathered from the members' own records, and the series may have further members that aren't given here. A pair of members is compared in the methods that have both. The methods disagree on it if two put it in opposite orders, each by more than any stated margin, and it's otherwise too close to tell if one is within that margin. Signs are counted likewise. A percentage is null where the mean size is within the margin. Agreement between methods doesn't show that they're right.", "quantities": [{"quantity": "the reaction's energy, in eV", "methods_and_checks": ["Plane-wave PAW DFT. rev-vdW-DF2 made the structures and vibrations, from starts that learned potentials proposed, and r²SCAN+rVV10, optB88-vdW and RPBE are single points on those structures. optB88-vdW is close kin to rev-vdW-DF2, so their agreement shows little, and RPBE has no dispersion, so it binds large fragments too weakly. A star marks what is adsorbed. Each fragment is alone in its cell on a clean face, where a film that grows is crowded and rough. Energies are electronic, with no zero-point energy unless they say so. Against 9 binding energies of H, O and small molecules on Ru, Rh and Ir, derived from measurements, the mean absolute error was 0.33 eV (29% of the mean size) in rev-vdW-DF2, 0.49 (43%) in r²SCAN+rVV10, 0.33 (29%) in optB88-vdW and 0.29 (25%) in RPBE. In rev-vdW-DF2, all of them were too strong. RPBE's error is mostly that of NH₃ and two alkanes, which it binds too weakly or not at all. In rev-vdW-DF2, 7 differences between them of over 0.2 eV (0.61 on average) were 25% off, and 100% had the right sign. So rev-vdW-DF2 missed our pass mark (0.2 eV and 25%, with differences under 50% off and 85% right in sign). Trends between faces are barely tested. No measured case had a halogen, a precursor or a large ligand, or was on Mo or a compound."], "members": [{"member": "Ir(100)", "rev-vdW-DF2": 0.0, "r²SCAN+rVV10": -0.08, "optB88-vdW": 0.0, "RPBE": -0.02}, {"member": "Mo(110)", "rev-vdW-DF2": -0.12, "r²SCAN+rVV10": -0.19, "optB88-vdW": -0.08, "RPBE": 0.11}, {"member": "Mo(111)", "rev-vdW-DF2": 0.62, "r²SCAN+rVV10": 0.67, "optB88-vdW": 0.61, "RPBE": 0.61}, {"member": "Mo(321)", "rev-vdW-DF2": -0.23, "r²SCAN+rVV10": -0.28, "optB88-vdW": -0.19, "RPBE": 0.01}, {"member": "NiAl(110)", "rev-vdW-DF2": 0.53, "r²SCAN+rVV10": 0.49, "optB88-vdW": 0.48, "RPBE": 0.55}, {"member": "Rh(100)", "rev-vdW-DF2": -0.12, "r²SCAN+rVV10": -0.11, "optB88-vdW": -0.09, "RPBE": -0.21}], "agreement": {"margin": 0.05, "all methods but RPBE": {"on_each_member's_sign": {"agree": 5, "disagree": 0, "too_close_to_tell": 1}, "on_each_pair's_order": {"agree": 13, "disagree": 0, "too_close_to_tell": 2}}, "all methods": {"on_each_member's_sign": {"agree": 3, "disagree": 1, "too_close_to_tell": 2}, "on_each_pair's_order": {"agree": 10, "disagree": 3, "too_close_to_tell": 2}}, "r²SCAN+rVV10 against rev-vdW-DF2": {"on_each_member's_sign": {"agree": 5, "disagree": 0, "too_close_to_tell": 1}, "on_each_pair's_order": {"agree": 13, "disagree": 0, "too_close_to_tell": 2}, "mean_difference": -0.03, "mean_absolute_difference_as_percent_of_the_mean_size": 18.5, "mean_absolute_difference_in_changes_between_members_as_percent_of_their_mean_size": 14.2}, "optB88-vdW against rev-vdW-DF2": {"on_each_member's_sign": {"agree": 5, "disagree": 0, "too_close_to_tell": 1}, "on_each_pair's_order": {"agree": 14, "disagree": 0, "too_close_to_tell": 1}, "mean_difference": 0.00833, "mean_absolute_difference_as_percent_of_the_mean_size": 10.5, "mean_absolute_difference_in_changes_between_members_as_percent_of_their_mean_size": 10.0}, "RPBE against rev-vdW-DF2": {"on_each_member's_sign": {"agree": 3, "disagree": 1, "too_close_to_tell": 2}, "on_each_pair's_order": {"agree": 11, "disagree": 2, "too_close_to_tell": 2}, "mean_difference": 0.0617, "mean_absolute_difference_as_percent_of_the_mean_size": 37.7, "mean_absolute_difference_in_changes_between_members_as_percent_of_their_mean_size": 38.4}}}, {"quantity": "the barrier, as the rise from the reactants to the highest of them, the top and the products, in eV", "methods_and_checks": ["Plane-wave PAW DFT. rev-vdW-DF2 made the structures and vibrations, from starts that learned potentials proposed, and r²SCAN+rVV10, optB88-vdW and RPBE are single points on those structures. optB88-vdW is close kin to rev-vdW-DF2, so their agreement shows little, and RPBE has no dispersion, so it binds large fragments too weakly. A star marks what is adsorbed. Each fragment is alone in its cell on a clean face, where a film that grows is crowded and rough. Energies are electronic, with no zero-point energy unless they say so. Against 15 barriers of small molecules on Ru, Rh, Ir and NiAl, derived from measurements (three are those of functionals that match molecular beams, one of them RPBE), the mean absolute error was 0.41 eV (46% of the mean size) in rev-vdW-DF2, 0.50 (55%) in r²SCAN+rVV10, 0.35 (39%) in optB88-vdW and 0.16 (18%) in RPBE. On average rev-vdW-DF2 put the 7 from the gas 0.56 eV (77%) too low, the 5 splittings on the surface 0.29 eV (31%) too low and the 3 recombinations 0.28 eV (22%) too high. In rev-vdW-DF2, 29 differences between them of over 0.2 eV (0.87 on average) were 58% off, and 86% had the right sign. So rev-vdW-DF2 missed our pass mark (0.2 eV and 25%, with differences under 50% off and 85% right in sign). RPBE met it. Trends between faces are barely tested. No measured case had a halogen, a precursor or a large ligand, or was on Mo or a silicide."], "members": [{"member": "Ir(100)", "rev-vdW-DF2": 1.39, "r²SCAN+rVV10": 1.42, "optB88-vdW": 1.33, "RPBE": 1.39}, {"member": "Mo(110)", "rev-vdW-DF2": 1.1, "r²SCAN+rVV10": 1.08, "optB88-vdW": 1.14, "RPBE": 1.23}, {"member": "Mo(111)", "rev-vdW-DF2": 1.13, "r²SCAN+rVV10": 1.19, "optB88-vdW": 1.1, "RPBE": 1.08}, {"member": "Mo(321)", "rev-vdW-DF2": 0.91, "r²SCAN+rVV10": 1.04, "optB88-vdW": 1.0, "RPBE": 1.24}, {"member": "NiAl(110)", "rev-vdW-DF2": 1.82, "r²SCAN+rVV10": 1.88, "optB88-vdW": 1.79, "RPBE": 1.89}, {"member": "Rh(100)", "rev-vdW-DF2": 1.32, "r²SCAN+rVV10": 1.41, "optB88-vdW": 1.33, "RPBE": 1.23}], "agreement": {"margin": 0.05, "all methods but RPBE": {"on_each_member's_sign": {"agree": 6, "disagree": 0}, "on_each_pair's_order": {"agree": 12, "disagree": 0, "too_close_to_tell": 3}}, "all methods": {"on_each_member's_sign": {"agree": 6, "disagree": 0}, "on_each_pair's_order": {"agree": 9, "disagree": 2, "too_close_to_tell": 4}}, "r²SCAN+rVV10 against rev-vdW-DF2": {"on_each_member's_sign": {"agree": 6, "disagree": 0}, "on_each_pair's_order": {"agree": 12, "disagree": 0, "too_close_to_tell": 3}, "mean_difference": 0.0583, "mean_absolute_difference_as_percent_of_the_mean_size": 5.1, "mean_absolute_difference_in_changes_between_members_as_percent_of_their_mean_size": 16.6}, "optB88-vdW against rev-vdW-DF2": {"on_each_member's_sign": {"agree": 6, "disagree": 0}, "on_each_pair's_order": {"agree": 13, "disagree": 0, "too_close_to_tell": 2}, "mean_difference": 0.00333, "mean_absolute_difference_as_percent_of_the_mean_size": 3.4, "mean_absolute_difference_in_changes_between_members_as_percent_of_their_mean_size": 17.8}, "RPBE against rev-vdW-DF2": {"on_each_member's_sign": {"agree": 6, "disagree": 0}, "on_each_pair's_order": {"agree": 10, "disagree": 1, "too_close_to_tell": 4}, "mean_difference": 0.065, "mean_absolute_difference_as_percent_of_the_mean_size": 8.7, "mean_absolute_difference_in_changes_between_members_as_percent_of_their_mean_size": 48.3}}}]}